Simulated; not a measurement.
{"formula": "HfTaFe4", "space_group": "F-43m", "property": "relaxed structure and formation energy", "method": {"name": "r²SCAN", "program": "dft", "known_error": "On magnetic metals in our tests, it missed measured formation enthalpies by 0.08 eV per atom and volumes by 2% on average. Its competing phases and elements may have used any of our builds. Put on one zero, their energies agreed within 0.13 meV per atom in nine of ten, but about one magnetic run in fifty ended in another state."}, "notes": ["A learned potential took the relaxation's first steps, and DFT finished it. No distortion of lower symmetry was looked for, except any that an order of spins or orbitals brings, so the crystal may be unstable against one.", "The values with spin–orbit coupling rest on a further run, with no atom moved and the spins started along c. All the others leave it out.", "The hull is built from a list of measured and predicted phases of these elements, in the same method. Most of those were relaxed by a learned potential and then loosely by DFT, which in a few left the potential's cell as it was.", "In our tests the cohesive energies of 22 transition metals missed by 0.4 eV per atom on average, and a compound carries its elements' errors in proportion.", "The states at the Fermi level are averaged over about 0.1 eV.", "The formation energy is relative to hcp Hf, bcc Ta and ferromagnetic bcc Fe.", "r²SCAN puts the magnetic metals Cr, Fe and Co too low in energy beside many of their compounds, so one that has been made can seem unstable, most of all where that element is among its competing phases. In our tests, the formation energies of CoSb, Co₂P, Zr₂Co, HfCo₂, FeGe, FeSi and Cr₃Si lay about 0.1 to 0.2 eV per atom above measured ones, but those of Pt's alloys with Cr or Fe (CrPt₃, FePt, FePt₃ and Fe₃Pt) lay about as far below.", "r²SCAN can give a metal moments that are too large, or that the real one lacks, and can choose the wrong order."], "caution": "Some of these results are doubtful; see the notes after them.", "values": {"formation_energy_eV_per_atom": -0.157, "energy_above_hull_meV_per_atom": 12, "cohesive_energy_eV_per_atom": 5.65, "band_gap_eV": 0.0, "states_at_fermi_level_per_eV_per_atom": 0.57, "unenhanced_sommerfeld_coefficient_mJ_per_K2_per_mol_of_atoms": 1.35, "density_g_per_cm3": 11.59, "volume_Å3_per_atom": 13.91, "magnetic_order": "ferrimagnetic", "kind_of_order_is_decided_in_this_method": true, "net_moment_μB_per_formula_unit": 7.44, "formation_energy_with_spin_orbit_eV_per_atom": -0.162, "band_gap_with_spin_orbit_eV": 0.0, "states_at_fermi_level_with_spin_orbit_per_eV_per_atom": 0.6, "dimensions_of_bonding": 3, "is_polar": false, "nearest_neighbours_Å": {"Fe–Fe": 2.45, "Hf–Fe": 2.88, "Ta–Fe": 2.88}, "neighbours": {"Hf": "12 Fe at 2.88 Å and 4 Ta at 3.00 Å", "Ta": "12 Fe at 2.88 Å and 4 Hf at 3.00 Å", "Fe": "6 Fe (3 at 2.45 and 3 at 2.46 Å), 3 Ta at 2.88 Å and 3 Hf at 2.88 Å [icosahedron]"}, "lowest_mixture_of_other_formulas": [{"formula": "HfFe2", "space_group": "Fd-3m", "share_of_atoms": 0.5, "formation_energy_eV_per_atom": -0.256, "structure_is_from": "the Materials Project"}, {"formula": "TaFe2", "space_group": "P6_3/mmc", "share_of_atoms": 0.5, "formation_energy_eV_per_atom": -0.083, "structure_is_from": "the Materials Project"}], "energy_above_that_mixture_meV_per_atom": 12}, "structure": {"cell": {"a": 6.938}, "sites": [["Hf", "4a", 0, 0, 0], ["Ta", "4c", 0.25, 0.25, 0.25], ["Fe", "16e", 0.6248, 0.6248, 0.6248]], "relaxed_in": "r²SCAN", "before_relaxation": {"source": "a calculated one from the Alexandria database", "space_group": "F-43m", "cell": {"a": 6.898}, "sites": [["Hf", "4a", 0, 0, 0], ["Ta", "4c", 0.25, 0.25, 0.25], ["Fe", "16e", 0.6247, 0.6247, 0.6247]]}}, "notes_on_the_results": {"notes": ["Another structure of this formula, one from the Materials Project in space group P-3m1, lies 1 meV per atom above the crystal, which counts as a tie, and has nearly the same volume."]}, "run_times": {"relaxation_and_ground_state": ["The learned potential PET-OMat, first guess at the structure, which DFT may not use (6 atoms): 9 s on 4 vCPUs (AMD EPYC).", "r²SCAN single point, 3 runs (6 atoms, spin-polarised): from 12 s (5×5×5 k-mesh) to 21 s (8×8×8 k-mesh, light settings) on 4 vCPUs (AMD EPYC), summing to 52 s.", "r²SCAN relaxation (6 atoms, 8×8×8 k-mesh, spin-polarised, 5 steps): 19 s on 4 vCPUs (AMD EPYC).", "r²SCAN relaxation, 2 runs (spin-polarised, 5 steps): 14 s (6 atoms, 432 k-points) and 16 s (12 atoms, 256 k-points) on 16 vCPUs (AMD EPYC).", "r²SCAN single point, 11 runs: from 7 s (6 atoms, 8×8×8 k-mesh, light settings) to 35 s (12 atoms, 256 k-points, spin-polarised, light settings) on 4 vCPUs (AMD EPYC), summing to 4.6 min.", "r²SCAN single point, 3 runs (12 atoms, spin-polarised): from 15 s (500 k-points) to 20 s (256 k-points, light settings) on 16 vCPUs (AMD EPYC), summing to 53 s.", "r²SCAN single point with band energies (6 atoms, 1,024 k-points, bands at 108 k-points, spin-polarised): 31 s on 4 vCPUs (AMD EPYC).", "r²SCAN single point with density of states (6 atoms, 6×6×6 k-mesh, 12×12×12 k-mesh for the density of states, spin-polarised): 15 s on 4 vCPUs (AMD EPYC).", "r²SCAN+SOC single point with density of states (6 atoms, 6×6×6 k-mesh, 12×12×12 k-mesh for the density of states): 22 s on 16 vCPUs (AMD EPYC).", "Together these used 55 vCPU-minutes."]}}